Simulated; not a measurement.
{"formula": "Rb2PaI4Br2", "space_group": "C2/m", "property": "effective masses", "method": {"name": "r²SCAN+rVV10 without spin–orbit coupling or phonons, as the bare bands' conductivity masses, averaged over each edge's carriers at 300 K", "program": "The DFT code and BoltzTraP2 26.3.1"}, "notes": ["A carrier's mass is the harmonic mean over directions.", "The distance to the next band is the least at one k-point, among the states within 0.1 eV of the edge.", "The masses are averaged over magnetic domains.", "The moments are held in their order, which a real crystal may have lost at 300 K. Another order, even of nearly the same energy, can halve or double a heavy mass.", "Values are capped at 50 mₑ. A heavier mass is only rough, and the interpolation's noise can make it far too light.", "In reality an actinide's 5f bands are much changed by spin–orbit coupling and by correlation, which are left out, so the figures for any edge that is made of them are only a rough guide.", "The remaining notes are on the crystal's structure and ground state.", "Few compounds of Pa have been made, so a missing competing phase is likelier than usual.", "A partly filled 5f shell has several states in r²SCAN, and a calculation can end in one that is up to 0.1 eV per atom above the lowest, with another gap and another ranking of the magnetic orders.", "r²SCAN puts the filled 5f levels of protactinium too high and the empty ones too low, so the real gap may be much wider than r²SCAN's, as it was by 1.5 to 2 eV in our tests of three dioxides.", "With spin–orbit coupling a gap in r²SCAN+rVV10 is usually too narrow, so it needn't be nearer the real one than the gap without.", "r²SCAN+rVV10 can choose the wrong magnetic order, or give one to a crystal that really has none."], "caution": "Some of these results are doubtful; see the notes after them.", "structure": {"cell": {"a": 13.688, "b": 8.317, "c": 8.442, "beta": 128.54}, "sites": [["Rb", "4i", 0.2486, 0, 0.7736], ["Pa", "2a", 0, 0, 0], ["I", "8j", 0.0384, 0.2556, 0.2909], ["Br", "4i", 0.2533, 0, 0.1886]], "relaxed_in": "r²SCAN+rVV10", "starting_structure": "a calculated one from the Alexandria database"}, "values": {"electron_mass_mₑ": 38, "electron_masses_by_direction_mₑ": {"at 15° from the normal to the ab plane": 21, "along b": 45, "at 15° from a": "over 50"}, "electron_density_of_states_mass_mₑ": 13, "effective_density_of_conduction_states_at_300_K_per_cm3": 1.2e+21, "distance_to_the_next_conduction_band_of_its_spin_eV": 0.01, "hole_mass_mₑ": "over 50", "hole_masses_by_direction_mₑ": {"at 6° from the normal to the bc plane": "over 50", "across that direction": "over 50"}, "hole_density_of_states_mass_mₑ": 21, "effective_density_of_valence_states_at_300_K_per_cm3": 2.5e+21, "distance_to_the_next_valence_band_of_its_spin_eV": 1.59}, "ground_state": {"method": "r²SCAN+rVV10", "program": "dft", "energy_above_hull_meV_per_atom": 6, "magnetic_order": "antiferromagnetic", "kind_of_order_is_decided_in_this_method": false}, "notes_on_the_results": {"notes": ["Electrons: 20.7 mₑ at 15° from the normal to the ab plane, 44.6 along b and 130 at 15° from a, with a harmonic mean of 38.4. Their density-of-states mass, with all bands and valleys, is 13.4 mₑ. At the edge's own wavevector, the next band of its spin lies 0.05 eV higher. Among the states within 0.1 eV of the edge, that vertical distance falls to about 0.01 eV.", "Holes: 6100 mₑ at 6° from the normal to the bc plane and 10000 across that direction, with a harmonic mean of 8300. Their density-of-states mass, with all bands and valleys, is 21.3 mₑ. At the edge's own wavevector, the next band of its spin lies 1.95 eV lower. Among the states within 0.1 eV of the edge, that vertical distance falls to about 1.59 eV.", "The gap of these bands, 1.18 eV, is well under HSE06's, 3.27, so their edges may be other states than the real ones, or have other shapes.", "The magnetic cell is twice as large as the crystal's primitive cell. That folds the bands, so the next band can be the same one, brought from another wavevector.", "A check of the slopes at some points suggests that the interpolation makes the electrons about 10% too heavy.", "The remaining notes are on the crystal's structure and ground state.", "The ground state's moments on protactinium are the spins alone, without the orbital moments that spin–orbit coupling brings. The real moments on protactinium, and their order, may be quite different, or they may vanish.", "The magnetic order is undecided, since the lowest states are too close to rank with confidence. The spins lie 8.0 Å or more apart and hardly couple, so they would be paramagnetic at all but the lowest temperatures.", "The gap depends on the order: in r²SCAN+rVV10 and on the same k-points, another state, with a net moment of 1.0 μB per formula unit, has a gap that is 0.07 eV narrower."], "on_the_method": {"known_error": "We have no test on magnets or on bands as narrow as its electrons' and holes', whose masses depend strongly on the functional, and whose real carriers often hop as small polarons."}}, "run_times": {"this_property": ["r²SCAN+rVV10 single point with band energies, 5 runs (18 atoms, 64 k-points, spin-polarised): from 62 s (bands at 42 k-points) to 4.2 min (bands at 320 k-points) on 16 vCPUs (Intel Xeon), summing to 12 min.", "BoltzTraP2, band interpolation and Boltzmann transport (18 atoms, 12 bands, 99 irreducible k-points): 5 s on 4 vCPUs (AMD EPYC).", "Together these used 3.2 vCPU-hours."]}}